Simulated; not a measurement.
{"formula": "BaSi2O2N2", "space_group": "Cmc2_1", "property": "phonon spectrum", "method": {"name": "harmonic phonons by finite displacements in r²SCAN", "program": "Our DFT code for the forces and phonopy 4.13 for the interpolation, with our own scripts for the force constants and sums", "known_error": "In our tests of r²SCAN, 11 of 136 crystals with a measured structure had an imaginary mode, and in 7 crystals whose lowest mode was at 20i to 73i cm⁻¹, VASP's lay within 9 cm⁻¹ of it."}, "notes": ["The force constants are from frozen waves at 6 distinct wavevectors, on a superlattice that is at least 9 Å across.", "The LO–TO splitting is from Born charges and ε∞ found by perturbation theory in our DFT code with r²SCAN.", "The optical frequencies at Γ are without the shift of the longitudinal modes.", "The zone's boundary is listed only where a wave doubles the cell.", "The dispersion's lines are in the reciprocal axes of the conventional cell, and run from Γ up to the wave that doubles the primitive cell. A point with * is interpolated, which is least sure for the lowest branches, and can make a real mode imaginary. At ζ = 0 the longitudinal modes have their shift for that direction. On a superlattice under 10 Å across, a low mode with * can be off by half or more, as one was in our test of HfVGe. A mode with * that lies below the lowest calculated one may be the interpolation's own error.", "A negative frequency is an imaginary one.", "Wavevectors q are in the reciprocal axes of the conventional cell.", "The remaining notes are on the crystal's structure and ground state.", "The gap in r²SCAN is typically 20 to 30% too narrow, by our tests."], "caution": "Some of these results are doubtful; see the notes after them.", "structure": {"cell": {"a": 14.407, "b": 5.333, "c": 4.834}, "sites": [["Ba", "4a", 0, 0.2442, 0], ["Si", "8b", 0.1999, 0.3386, 0.4469], ["O", "8b", 0.0932, 0.2618, 0.5014], ["N", "8b", 0.2207, 0.3676, 0.0927]], "relaxed_in": "r²SCAN", "starting_structure": "a calculated one from the Alexandria database"}, "values": {"has_imaginary_modes": true, "most_imaginary_frequency_cm-1": -15, "most_imaginary_at": "q = (1, 0, 0)", "highest_frequency_cm-1": 1092, "optical_frequencies_at_gamma_cm-1": [45, 49, 111, 114, 129, 145, 186, 197, 215, 233, 254, 256, 282, 300, 345, 378, 385, 415, 426, 446, 477, 494, 503, 557, 623, 628, 694, 843, 879, 886, 888, 906, 908, 915, 918, 962, 968, 989, 1025], "highest_longitudinal_frequency_at_gamma_cm-1": 1087, "frequencies_at_zone_boundary_cm-1": {"q = (1, 0, 0)": [-15, 31, 62, 69, 91, 114, 124, 128, 157, 184, 196, 226, 230, 249, 256, 284, 310, 354, 371, 387, 401, 432, 447, 477, 488, 501, 567, 626, 635, 692, 843, 882, 886, 887, 898, 906, 939, 944, 962, 974, 1013, 1092], "q = (1/2, 1/2, 1/2)": [39, 39, 65, 65, 146, 146, 157, 157, 176, 176, 240, 240, 263, 263, 332, 332, 344, 344, 380, 380, 391, 391, 436, 436, 441, 441, 638, 638, 640, 640, 879, 879, 880, 880, 930, 930, 952, 952, 992, 992, 994, 994], "q = (1/2, 1/2, 0)": [55, 62, 95, 97, 101, 105, 129, 151, 170, 205, 209, 214, 277, 284, 292, 300, 326, 326, 347, 355, 415, 420, 461, 461, 514, 519, 549, 551, 671, 672, 858, 859, 886, 892, 925, 925, 940, 942, 972, 977, 1029, 1032], "q = (1, 0, 1/2)": [68, 68, 85, 85, 119, 119, 155, 155, 187, 187, 210, 210, 246, 246, 307, 307, 318, 318, 380, 380, 386, 386, 444, 444, 528, 528, 544, 544, 714, 714, 867, 867, 888, 888, 924, 924, 928, 928, 996, 996, 1007, 1007], "q = (0, 0, 1/2)": [70, 70, 85, 85, 124, 124, 156, 156, 166, 166, 222, 222, 236, 236, 285, 285, 339, 339, 365, 365, 403, 403, 448, 448, 519, 519, 558, 558, 709, 709, 866, 866, 891, 891, 906, 906, 953, 953, 977, 977, 1012, 1012]}, "dispersion_cm-1": {"(ζ, 0, 0)": {"ζ = 0": [0, 0, 0, 45, 49, 111, 114, 129, 186, 197, 206, 215, 233, 254, 256, 287, 300, 345, 378, 385, 415, 426, 446, 477, 494, 503, 563, 623, 634, 694, 843, 879, 886, 888, 906, 908, 915, 956, 962, 968, 1025, 1087], "ζ = 1/2*": [-10, 36, 42, 58, 79, 104, 116, 128, 170, 195, 200, 223, 232, 250, 258, 285, 304, 349, 375, 386, 408, 429, 447, 477, 491, 502, 565, 625, 634, 693, 843, 880, 886, 887, 901, 906, 926, 954, 958, 972, 1019, 1090], "ζ = 1": [-15, 31, 62, 69, 91, 114, 124, 128, 157, 184, 196, 226, 230, 249, 256, 284, 310, 354, 371, 387, 401, 432, 447, 477, 488, 501, 567, 626, 635, 692, 843, 882, 886, 887, 898, 906, 939, 944, 962, 974, 1013, 1092]}, "(0, ζ, 0)": {"ζ = 0": [0, 0, 0, 49, 100, 111, 114, 129, 145, 197, 206, 215, 233, 254, 256, 282, 301, 345, 385, 406, 415, 426, 446, 477, 503, 518, 557, 623, 628, 694, 843, 879, 886, 906, 908, 914, 918, 962, 968, 989, 1025, 1029], "ζ = 1/6*": [-23, 47, 56, 56, 106, 123, 127, 132, 143, 204, 208, 217, 237, 255, 267, 283, 300, 342, 378, 393, 410, 437, 441, 489, 489, 536, 540, 601, 648, 689, 845, 874, 883, 905, 910, 918, 925, 962, 964, 997, 1005, 1042], "ζ = 1/2*": [41, 70, 93, 98, 101, 105, 121, 162, 169, 204, 209, 216, 269, 287, 291, 304, 325, 327, 344, 357, 415, 421, 461, 461, 511, 522, 546, 555, 670, 673, 858, 859, 884, 895, 918, 936, 938, 942, 965, 982, 1028, 1033], "ζ = 1": [-15, 31, 62, 69, 91, 114, 124, 128, 157, 184, 196, 226, 230, 249, 256, 284, 310, 354, 371, 387, 401, 432, 447, 477, 488, 501, 567, 626, 635, 692, 843, 882, 886, 887, 898, 906, 939, 944, 962, 974, 1013, 1092]}, "(0, 0, ζ)": {"ζ = 0": [0, 0, 0, 45, 49, 114, 129, 133, 145, 186, 197, 215, 233, 256, 273, 282, 300, 345, 378, 409, 426, 434, 446, 477, 494, 520, 557, 623, 628, 694, 879, 886, 888, 896, 908, 915, 918, 962, 968, 989, 991, 1042], "ζ = 1/4*": [53, 55, 56, 97, 105, 107, 131, 141, 184, 193, 197, 219, 232, 248, 277, 280, 314, 320, 392, 396, 398, 411, 453, 474, 476, 521, 549, 642, 672, 674, 873, 875, 889, 895, 908, 912, 944, 966, 970, 974, 986, 1038], "ζ = 1/2": [70, 70, 85, 85, 124, 124, 156, 156, 166, 166, 222, 222, 236, 236, 285, 285, 339, 339, 365, 365, 403, 403, 448, 448, 519, 519, 558, 558, 709, 709, 866, 866, 891, 891, 906, 906, 953, 953, 977, 977, 1012, 1012]}}, "density_of_states": {"bin_width_cm-1": 100, "percent_of_modes": [10, 14, 12, 13, 10, 6, 6, 0, 9, 15, 4], "percent_imaginary": "<0.1"}, "mean_frequency_cm-1": null, "zero_point_energy_meV_per_atom": null, "vibrational_entropy_J_per_K_mol_atoms": null, "isochoric_heat_capacity_J_per_K_mol_atoms": null}, "ground_state": {"method": "r²SCAN", "program": "our DFT code", "energy_above_hull_meV_per_atom": 0, "magnetic_order": "none"}, "notes_on_the_results": {"notes": ["There are imaginary modes at 1 of the 6 wavevectors that were calculated. The lowest calculated mode is 15i cm⁻¹ at the zone-boundary point q = (1, 0, 0). It has 34% of its kinetic energy on Si, 31% on Ba, 19% on O and 16% on N. So the crystal would probably distort at 0 K, unless zero-point motion prevents it. Heat can make such a structure stable, which harmonic phonons can't show.", "The sums over the modes don't count as values, since they need every mode to be real. With every imaginary mode taken as a real one of the same size, the sums over the zone give a mean frequency of 489 cm⁻¹, a zero-point energy of 91.0 meV per atom, and at 298 K an entropy of 17.0 and a heat capacity of 16.0 J/(K·mol of atoms). The lowest gap in the spectrum runs from 714 to 843 cm⁻¹."]}, "run_times": {"this_property": ["Our DFT code, r²SCAN single point, 23 runs (14 atoms, 96 k-points): 17 to 27 s each on 4 vCPUs (AMD EPYC), summing to 7.3 min.", "Our DFT code, r²SCAN single point, 75 runs (28 atoms, 48 k-points): 9 to 14 s each on 16 vCPUs (AMD EPYC), summing to 14 min.", "Our DFT code, r²SCAN DFPT permittivity and Born charges with their ground state (14 atoms, 75 k-points, further k-points of its own for the field's response): 11 s on 16 vCPUs (AMD EPYC).", "phonopy, phonon spectrum and thermal properties from given force constants (14 atoms): 5 s on 4 vCPUs (AMD EPYC).", "phonopy, phonon density of states from given force constants (14 atoms): 2 s on 4 vCPUs (AMD EPYC).", "phonopy, phonon dispersion from given force constants (14 atoms): 2 s on 4 vCPUs (AMD EPYC).", "Together these used 4.3 vCPU-hours."]}}